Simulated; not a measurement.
{"formula": "Zn4SeS3", "space_group": "P-43m", "property": "a dopant's or impurity's charge states, levels and formation energy", "of": {"defect": "Sb on Zn's site"}, "series": ["Guests on Zn's site in Zn4SeS3 (P-43m)", "Sb on Zn's site in different crystals"], "results": {"r²SCAN": {"method": {"name": "r²SCAN supercell at one k-point, searched from several starting structures in PBEsol, corrected for its size, and set against HSE06's band edges, with the energies of the states that are stable or nearly so from a larger supercell of 96 atoms", "program": "VASP 6.6.1 for the supercells and the alignment of the band edges, and our DFT code for the host's permittivities, gap in HSE06 and competing phases, with our own scripts for the search, the relaxations and the size correction", "known_error": "As it's run here, against 16 measured levels of s and p elements on a site (12 in Si or Ge), this method was 0.09 eV off on average, or 7% of the gap (34% at worst), where guessing mid-gap is 31% off. That passed our mark. It gave no value for 2 more. The tests of the method as it's run here weren't blind: the calculation, and our rules for which values count, were refined after results on those cases had been seen, though nothing was fitted to them. Formation energies were checked only for 8 interstitial 3d metals in Si, and were 0.43 eV (16%) from measured ones on average, and mostly too low.", "formation_energies": "They are VASP's, all raised by 0.02 eV, which is our DFT code's difference from it on single points at a charge of +1, each with its own elements. That is because VASP's PAW files here are lighter."}, "values": {"host_band_gap_in_HSE06_eV": 3.03, "stable_charges": [2, 1, 0, -1], "transition_levels": [{"charges": "+2/+1", "above_valence_band_eV": 0.37, "below_conduction_band_eV": 2.66}, {"charges": "+1/0", "above_valence_band_eV": 2.08, "below_conduction_band_eV": 0.96}, {"charges": "0/-1", "above_valence_band_eV": 2.71, "below_conduction_band_eV": 0.32}], "formation_energy_with_fermi_level_at_valence_band_top_eV": {"+3": -0.02, "+2": -0.02, "+1": 0.35, "0": 2.42, "-1": 5.13, "-2": 8.42, "-3": 11.95}, "formation_energy_with_fermi_level_in_mid_gap_eV": 1.86, "growth_for_these_energies": {"favours_the_defect": "most", "chemical_potentials_from_elements_at_0_K_eV": {"Sb": 0.0, "Zn": -1.23}, "in_equilibrium_with": ["the phases into which the crystal would decompose, in its place", "elemental Sb", "solid Sb₂Se₃ from the Materials Project", "solid ZnSe from the Materials Project"]}, "unpaired_electrons": {"+2": 1, "+1": 0, "0": 1, "-1": 0}, "capture_of_a_carrier": {"charge_before": 0, "captures": "hole", "zero_phonon_line_eV": 2.08, "relaxation_energy_eV": 0.53, "mean_phonon_energy_meV": 20, "huang_rhys_factor": 26.3, "classical_barrier_to_nonradiative_capture_eV": 1.13, "emission_peak_if_radiative_eV": 1.55, "emission_width_at_300_K_eV": 0.4}}, "bader_charges": {"method": "Bader's partition of r²SCAN's density in our DFT code, on VASP's structures and spins, in units of e. They are usually much smaller than formal charges.", "by_the_cell's_charge": {"+2": {"guest": 1.33, "atom_that_it_replaces": 0.93, "nearest_neighbours": [{"element": "Se", "count": 1, "mean_charge": -0.67, "in_the_perfect_crystal": -0.84}, {"element": "S", "count": 3, "mean_charge": -0.83, "in_the_perfect_crystal": -0.97}]}, "+1": {"guest": 1.19, "atom_that_it_replaces": 0.93, "nearest_neighbours": [{"element": "Se", "count": 1, "mean_charge": -0.74, "in_the_perfect_crystal": -0.84}, {"element": "S", "count": 3, "mean_charge": -0.93, "in_the_perfect_crystal": -0.97}]}, "0": {"guest": 0.85, "atom_that_it_replaces": 0.93, "nearest_neighbours": [{"element": "Se", "count": 1, "mean_charge": -0.8, "in_the_perfect_crystal": -0.84}, {"element": "S", "count": 3, "mean_charge": -0.95, "in_the_perfect_crystal": -0.97}]}, "−1": {"guest": 0.57, "atom_that_it_replaces": 0.93, "nearest_neighbours": [{"element": "Zn", "count": 1, "mean_charge": 0.83, "in_the_perfect_crystal": 0.94}, {"element": "Se", "count": 1, "mean_charge": -0.86, "in_the_perfect_crystal": -0.84}, {"element": "S", "count": 3, "mean_charge": -0.97, "in_the_perfect_crystal": -0.97}]}}}, "second_code": {"method": "Our DFT code repeated the stable states in r²SCAN as single points on VASP's structures and spins, with its own PAW files and its own energies of the elements. It then searched each for a lower electronic state, with the spin free and the atoms held. The structures, the band edges, any change in a larger supercell and any hydrogen-like estimate are taken from the first calculation, so those aren't checked.", "levels_above_valence_band": {"(+2/+1)": {"VASP_eV": 0.37, "dft_eV": 0.38, "difference_as_percent_of_the_gap": 0.4}, "(+1/0)": {"VASP_eV": 2.08, "dft_eV": 2.08, "difference_as_percent_of_the_gap": 0.3}, "(0/−1)": {"VASP_eV": 2.71, "dft_eV": 2.71, "difference_as_percent_of_the_gap": -0.1}}, "formation_energy_from_the_elements_in_mid_gap": {"VASP_eV": 3.07, "dft_eV": 3.09, "difference_as_percent": 0.8}, "search_by_charge": {"+2": "It found no state more than 0.05 eV lower.", "+1": "It found no state more than 0.05 eV lower.", "0": "It found no state more than 0.05 eV lower.", "−1": "It found no state more than 0.05 eV lower."}}, "g0w0": {"method": "Our DFT code ran G₀W₀ from r²SCAN, without spin–orbit coupling, on the host's own cell, with a k-mesh of 3×3×3, and on the defect's closed shells, with the supercell's 48 sites and one k-point. A closed shell's quasiparticle gives the level with the atoms held, and our own code corrects that for the cell's size, taking its charge as a point. VASP's energy of the relaxation that follows is added where an electron leaves, and subtracted where one arrives. A level that takes several electrons at once is the mean of its steps. These levels weren't converged in the cell's size or checked against measurements, and a d or f level can depend strongly on the functional from which G₀W₀ starts.", "host's_gap_eV": 3.4, "levels": {"(+2/+1)": {"r²SCAN's_level_as_percent_of_HSE06's_gap": 12, "G₀W₀'s_level_above_its_valence_band_eV": 0.52, "as_percent_of_its_gap": 15, "steps": [{"from_charge": 1, "to_charge": 2, "G₀W₀'s_level_with_the_atoms_held_eV": 0.14, "r²SCAN's_relaxation_energy_eV": 0.4, "change_in_a_larger_supercell_eV": -0.02}]}, "(+1/0)": {"r²SCAN's_level_as_percent_of_HSE06's_gap": 68, "G₀W₀'s_level_above_its_valence_band_eV": 2.37, "as_percent_of_its_gap": 70, "steps": [{"from_charge": 1, "to_charge": 0, "G₀W₀'s_level_with_the_atoms_held_eV": 3.05, "r²SCAN's_relaxation_energy_eV": 0.7, "change_in_a_larger_supercell_eV": 0.02}]}, "(0/−1)": {"r²SCAN's_level_as_percent_of_HSE06's_gap": 89, "G₀W₀'s_level_above_its_valence_band_eV": 2.9, "as_percent_of_its_gap": 85, "steps": [{"from_charge": -1, "to_charge": 0, "G₀W₀'s_level_with_the_atoms_held_eV": 2.29, "r²SCAN's_relaxation_energy_eV": 0.57, "change_in_a_larger_supercell_eV": 0.05}]}}}}, "HSE06": {"method": {"name": "HSE06 supercell at one k-point, with the atoms relaxed from where r²SCAN left them after a search in PBEsol, and also from where the other hybrid did, and corrected for its size, with r²SCAN's changes of energy in a larger supercell of 96 atoms", "program": "Our DFT code, after the semilocal runs in VASP 6.6.1, with our own scripts for the search, the relaxations and the size correction", "known_error": "As it's run here, against 18 measured levels of s and p elements on a site (13 in Si or Ge), this method was 0.08 eV off on average, or 9% of the gap (36% at worst), and mostly too high, where guessing mid-gap is 32% off. That passed our mark. The tests of the method as it's run here weren't blind: the calculation, and our rules for which values count, were refined after results on those cases had been seen, though nothing was fitted to them."}, "values": {"host_band_gap_eV": 3.03, "stable_charges": [3, 2, 1, 0, -1], "transition_levels": [{"charges": "+3/+2", "above_valence_band_eV": 0.15, "below_conduction_band_eV": 2.89}, {"charges": "+2/+1", "above_valence_band_eV": 0.38, "below_conduction_band_eV": 2.66}, {"charges": "+1/0", "above_valence_band_eV": 2.12, "below_conduction_band_eV": 0.91}, {"charges": "0/-1", "above_valence_band_eV": 2.69, "below_conduction_band_eV": 0.34}]}}, "DD-RSH-CAM": {"method": {"name": "DD-RSH-CAM supercell at one k-point, with the atoms relaxed from where r²SCAN left them after a search in PBEsol, and also from where the other hybrid did, and corrected for its size, with r²SCAN's changes of energy in a larger supercell of 96 atoms", "program": "Our DFT code, after the semilocal runs in VASP 6.6.1, with our own scripts for the search, the relaxations and the size correction", "known_error": "As it's run here, against 16 measured levels of s and p elements on a site (13 in Si or Ge), this method was 0.10 eV off on average, or 10% of the gap (42% at worst), and mostly too high, where guessing mid-gap is 31% off. That passed our mark. It gave no value for 2 more. The tests of the method as it's run here weren't blind: the calculation, and our rules for which values count, were refined after results on those cases had been seen, though nothing was fitted to them."}, "values": {"host_band_gap_eV": 3.71, "stable_charges": [3, 2, 1, 0, -1], "transition_levels": [{"charges": "+3/+2", "above_valence_band_eV": 0.56, "below_conduction_band_eV": 3.15}, {"charges": "+2/+1", "above_valence_band_eV": 0.77, "below_conduction_band_eV": 2.94}, {"charges": "+1/0", "above_valence_band_eV": 2.54, "below_conduction_band_eV": 1.17}, {"charges": "0/-1", "above_valence_band_eV": 3.13, "below_conduction_band_eV": 0.58}], "capture_of_a_carrier": {"charge_before": 0, "captures": "hole", "zero_phonon_line_eV": 2.54, "relaxation_energy_eV": 0.61, "mean_phonon_energy_meV": 22, "huang_rhys_factor": 27.7, "classical_barrier_to_nonradiative_capture_eV": 1.53, "emission_peak_if_radiative_eV": 1.93, "emission_width_at_300_K_eV": 0.43}}}}, "formation_energy_from_the_elements_in_mid_gap": {"about": "The guest comes from its element at 0 K, and any atom that it replaces returns to its own, so no compound limits their chemical potentials. The Fermi level is in the middle of HSE06's gap, and each method has its own lowest charge there. The elements have r²SCAN's structures and magnetic orders in each method, but for weak moments and moves worth under 0.05 eV, and any change that r²SCAN found in a larger supercell is added in each. Unless it's noted otherwise, the r²SCAN and rev-vdW-DF2 values are VASP's, shifted by our DFT code's difference from it on single points in r²SCAN. The HSE06 value comes from the same code and supercells as its levels, with no dispersion forces. The rev-vdW-DF2 value comes from single points in VASP on r²SCAN's structures and spins, at each charge within 0.5 eV of the lowest in r²SCAN. HSE06's and rev-vdW-DF2's formation energies haven't been checked against measurements.", "r²SCAN": {"program": "VASP, shifted towards our DFT code", "charge": 1, "energy_eV": 3.09}, "HSE06": {"program": "our DFT code", "charge": 1, "energy_eV": 3.27, "by_charge_with_fermi_level_at_valence_band_top_eV": {"+3": 1.23, "+2": 1.37, "+1": 1.75, "0": 3.87, "−1": 6.57}}, "rev-vdW-DF2": {"program": "VASP, shifted towards our DFT code", "charge": 1, "energy_eV": 2.74}, "agreement": {"on_the_sign": "they agree", "spread_eV": 0.53, "spread_as_percent_of_the_mean_size": 17}}, "explaining_quantities": {"about": "These are for the first supercell, and the charges that came out stable, except those whose energy is only an estimate. Each functional relaxes from the last one's structure, and stops once it's predicted to gain under 8 meV more (16 in r²SCAN, after its first step), so distances may be a few hundredths of an Å off its own minimum, or still the last one's. One k-point can split bonds that should be equal, by as much as 6% for a soft centre in a narrow gap, and so a splitting of that size doesn't show a real distortion. A guest's move off its site may be false too. Orbitals are Kohn–Sham ones at the supercell's one k-point, which misses the band edges, and count from that functional's own valence-band top with no correction for the cell's charge, so they aren't transition levels. The nearest atoms needn't all be bonded.", "host_band_edges_on_r²SCAN's_structure_with_the_mean_potentials_aligned": {"r²SCAN": {"valence_band_top_eV": 0.0, "conduction_band_bottom_eV": 2.4}, "HSE06": {"valence_band_top_eV": -0.42, "conduction_band_bottom_eV": 2.62}}, "host_static_permittivity_in_r²SCAN_principal_values": [8.8, 8.8, 8.8], "r²SCAN": {"moments_and_shares": "within VASP's atomic spheres", "nearest_atoms_of_the_replaced_atom_Å": {"S": [2.34, 2.34, 2.34], "Se": [2.42]}, "by_charge": {"+2": {"nearest_atoms_Å": {"S": [2.53, 2.53, 2.53], "Se": [2.57]}, "guest_off_its_site_Å": 0.03, "largest_move_of_a_host_atom_Å": 0.2, "the_cell's_moment_μB": 1, "moment_on_the_guest_μB": 0.12, "highest_filled_orbital": {"eV": 0.16, "percent_on_the_guest": 20}, "lowest_empty_orbital": {"eV": 0.74, "percent_on_the_guest": 21}}, "+1": {"no_atom_moved_in_this_functional": true, "nearest_atoms_Å": {"S": [2.63, 2.63, 2.65], "Se": [2.67]}, "guest_off_its_site_Å": 0.26, "largest_move_of_a_host_atom_Å": 0.38, "the_cell's_moment_μB": 0, "highest_filled_orbital": {"eV": 0.3, "percent_on_the_guest": 18}, "lowest_empty_orbital": {"eV": 2.3, "percent_on_the_guest": 41}}, "0": {"no_atom_moved_in_this_functional": true, "nearest_atoms_Å": {"S": [2.62, 2.62, 2.64], "Se": [3.04], "Zn": [3.26]}, "guest_off_its_site_Å": 0.68, "largest_move_of_a_host_atom_Å": 0.42, "the_cell's_moment_μB": 1, "moment_on_the_guest_μB": 0.28, "highest_filled_orbital": {"eV": 1.54, "percent_on_the_guest": 41}, "lowest_empty_orbital": {"eV": 2.38, "percent_on_the_guest": 43}}, "-1": {"nearest_atoms_Å": {"S": [2.66, 2.66, 2.67], "Zn": [2.75], "Se": [3.29]}, "guest_off_its_site_Å": 0.76, "largest_move_of_a_host_atom_Å": 0.63, "the_cell's_moment_μB": 0, "highest_filled_orbital": {"eV": 1.74, "percent_on_the_guest": 36}, "lowest_empty_orbital": {"eV": 3.03, "percent_on_the_guest": 41}}}}, "HSE06": {"moments_and_shares": "Hirshfeld's and Voronoi's, in our DFT code", "nearest_atoms_of_the_replaced_atom_Å": {"S": [2.34, 2.34, 2.34], "Se": [2.42]}, "by_charge": {"+3": {"nearest_atoms_Å": {"S": [2.38, 2.38, 2.39], "Se": [2.5]}, "guest_off_its_site_Å": 0.06, "largest_move_of_a_host_atom_Å": 0.2, "the_cell's_moment_μB": 0, "highest_filled_orbital": {"eV": -0.66, "percent_on_the_guest": 0}, "lowest_empty_orbital": {"eV": 1.52, "percent_on_the_guest": 20}}, "+2": {"nearest_atoms_Å": {"S": [2.5, 2.5, 2.51], "Se": [2.58]}, "guest_off_its_site_Å": 0.06, "largest_move_of_a_host_atom_Å": 0.18, "the_cell's_moment_μB": 1, "moment_on_the_guest_μB": 0.14, "highest_filled_orbital": {"eV": 0.43, "percent_on_the_guest": 18}, "lowest_empty_orbital": {"eV": 1.44, "percent_on_the_guest": 18}}, "+1": {"nearest_atoms_Å": {"S": [2.61, 2.61, 2.64], "Se": [2.63]}, "guest_off_its_site_Å": 0.31, "largest_move_of_a_host_atom_Å": 0.38, "the_cell's_moment_μB": 0, "highest_filled_orbital": {"eV": 0.46, "percent_on_the_guest": 17}, "lowest_empty_orbital": {"eV": 2.99, "percent_on_the_guest": 36}}, "0": {"nearest_atoms_Å": {"S": [2.58, 2.59, 2.61], "Se": [3.03]}, "guest_off_its_site_Å": 0.67, "largest_move_of_a_host_atom_Å": 0.39, "the_cell's_moment_μB": 1, "moment_on_the_guest_μB": 0.48, "highest_filled_orbital": {"eV": 1.76, "percent_on_the_guest": 40}, "lowest_empty_orbital": {"eV": 3.0, "percent_on_the_guest": 40}}, "-1": {"nearest_atoms_Å": {"S": [2.64, 2.64, 2.66], "Zn": [2.76], "Se": [3.26]}, "guest_off_its_site_Å": 0.77, "largest_move_of_a_host_atom_Å": 0.61, "the_cell's_moment_μB": 0, "highest_filled_orbital": {"eV": 1.92, "percent_on_the_guest": 36}, "lowest_empty_orbital": {"eV": 3.77, "percent_on_the_guest": 36}}}}, "DD-RSH-CAM": {"moments_and_shares": "Hirshfeld's and Voronoi's, in our DFT code", "nearest_atoms_of_the_replaced_atom_Å": {"S": [2.34, 2.34, 2.34], "Se": [2.42]}, "by_charge": {"+3": {"nearest_atoms_Å": {"S": [2.37, 2.37, 2.37], "Se": [2.48]}, "guest_off_its_site_Å": 0.06, "largest_move_of_a_host_atom_Å": 0.19, "the_cell's_moment_μB": 0, "highest_filled_orbital": {"eV": -0.66, "percent_on_the_guest": 0}, "lowest_empty_orbital": {"eV": 2.23, "percent_on_the_guest": 21}}, "+2": {"nearest_atoms_Å": {"S": [2.5, 2.51, 2.51], "Se": [2.56]}, "guest_off_its_site_Å": 0.07, "largest_move_of_a_host_atom_Å": 0.19, "the_cell's_moment_μB": 1, "moment_on_the_guest_μB": 0.15, "highest_filled_orbital": {"eV": 0.56, "percent_on_the_guest": 19}, "lowest_empty_orbital": {"eV": 2.09, "percent_on_the_guest": 19}}, "+1": {"nearest_atoms_Å": {"S": [2.57, 2.57, 2.6], "Se": [2.63]}, "guest_off_its_site_Å": 0.45, "largest_move_of_a_host_atom_Å": 0.36, "the_cell's_moment_μB": 0, "highest_filled_orbital": {"eV": 0.55, "percent_on_the_guest": 19}, "lowest_empty_orbital": {"eV": 3.56, "percent_on_the_guest": 35}}, "0": {"nearest_atoms_Å": {"S": [2.59, 2.59, 2.62], "Se": [3.03]}, "guest_off_its_site_Å": 0.71, "largest_move_of_a_host_atom_Å": 0.4, "the_cell's_moment_μB": 1, "moment_on_the_guest_μB": 0.47, "highest_filled_orbital": {"eV": 1.91, "percent_on_the_guest": 40}, "lowest_empty_orbital": {"eV": 3.58, "percent_on_the_guest": 40}}, "-1": {"nearest_atoms_Å": {"S": [2.65, 2.66, 2.67], "Zn": [2.81], "Se": [3.22]}, "guest_off_its_site_Å": 0.74, "largest_move_of_a_host_atom_Å": 0.62, "the_cell's_moment_μB": 0, "highest_filled_orbital": {"eV": 2.15, "percent_on_the_guest": 37}, "lowest_empty_orbital": {"eV": 4.37, "percent_on_the_guest": 38}}}}}, "structure": {"host": {"relaxed_in": "r²SCAN", "relaxed_by": "our DFT code", "cell": {"a": 5.459}, "sites": [["Zn", "4e", 0.2564, 0.2564, 0.2564], ["Se", "1a", 0, 0, 0], ["S", "3c", 0, 0.5, 0.5]], "starting_structure": "an ordered model of a disordered alloy, made by putting other elements into a structure from the Materials Project or the Crystallography Open Database and relaxing it with the learned potential PET-OMat"}, "defect_in_r²SCAN": {"supercell_vectors_Å": [[-5.459, -5.459, 5.459], [-5.459, 5.459, 5.459], [-5.459, 0.0, -10.918]], "the_16_nearest_atoms_from_the_guest_by_charge_Å": {"+2": [["S", 1.42, -1.54, 1.41], ["S", 1.41, 1.42, -1.55], ["S", -1.55, 1.43, 1.41], ["Se", -1.49, -1.47, -1.49], ["Zn", 0.04, 2.71, 2.71], ["Zn", 2.72, 2.72, 0.04], ["Zn", 2.73, 0.04, 2.71], ["Zn", -2.9, -0.08, 2.7], ["Zn", 2.72, -0.08, -2.9], ["Zn", -0.1, 2.72, -2.91], ["Zn", -0.05, -2.91, 2.72], ["Zn", -2.91, 2.72, -0.1], ["Zn", 2.73, -2.91, -0.06], ["Zn", -2.88, -2.88, 0.03], ["Zn", 0.03, -2.88, -2.88], ["Zn", -2.89, 0.06, -2.89]], "+1": [["S", -1.81, 1.37, 1.32], ["S", 1.32, 1.38, -1.81], ["S", 1.36, -1.82, 1.36], ["Se", -1.55, -1.52, -1.55], ["Zn", 2.55, -0.16, 2.55], ["Zn", -0.17, 2.56, 2.55], ["Zn", 2.56, 2.56, -0.16], ["Zn", 2.57, -0.17, -3.03], ["Zn", -3.04, -0.18, 2.56], ["Zn", -0.17, -3.06, 2.6], ["Zn", 2.6, -3.06, -0.18], ["Zn", -3.07, 2.6, -0.21], ["Zn", -0.22, 2.6, -3.07], ["Zn", -0.1, -2.96, -2.97], ["Zn", -2.97, -2.96, -0.11], ["S", 1.17, 1.18, 3.88]], "0": [["S", -2.07, 1.16, 1.11], ["S", 1.11, 1.17, -2.07], ["S", 1.13, -2.1, 1.15], ["Se", -1.76, -1.74, -1.76], ["Zn", 2.29, -0.39, 2.3], ["Zn", 2.31, 2.32, -0.38], ["Zn", -0.4, 2.32, 2.31], ["S", 0.93, 0.95, 3.67], ["S", 3.66, 0.95, 0.95], ["S", 0.93, 3.68, 0.94], ["Zn", 2.29, -0.43, -3.27], ["Zn", -3.29, -0.43, 2.3], ["Zn", 2.32, -3.31, -0.43], ["Zn", -0.44, -3.31, 2.34], ["Zn", -0.47, 2.35, -3.31], ["Zn", -3.32, 2.34, -0.45]], "-1": [["S", 1.04, 1.26, -2.1], ["S", 1.13, -2.17, 1.06], ["S", -2.1, 1.32, 0.99], ["Zn", 1.97, -0.02, 1.92], ["Se", -1.95, -1.73, -2.0], ["Zn", -0.44, 2.46, 2.2], ["Zn", 2.28, 2.47, -0.53], ["S", 0.86, 1.15, 3.64], ["S", 3.67, 1.14, 0.8], ["Zn", -0.52, -3.26, 2.18], ["Zn", -3.33, -0.29, 2.12], ["Zn", 2.25, -3.25, -0.61], ["S", 0.88, 3.81, 0.8], ["Zn", 2.18, -0.32, -3.37], ["Zn", -0.49, 2.43, -3.39], ["Zn", -3.38, 2.45, -0.57]]}}}, "notes": {"on all the methods": ["Charges from +3 to −3 were calculated, in a supercell of 48 atoms whose images lie 9.5 Å apart. There, at one mean-value k-point, away from Γ, VASP relaxed 101 defect structures with PBEsol, and then, with r²SCAN, the best at each charge that the defect held. A relaxation stops, often at its first step in the second functional, once it is predicted to gain under 4 meV more in the first or 8 meV in the second (16 after its first step), and that gain is counted. One that runs out of steps may have up to 50 meV left. The size correction (after Kumagai and Oba) uses a static permittivity of 8.8. Of the structures in PBEsol, 60 began from random distortions, at charges of +3, +2, +1, 0, −1, −2 and −3. Where PBEsol left other forms near the best there, the lowest few were relaxed in r²SCAN too. Last, 13 in PBEsol began from the best structure of a nearby charge. That stage found no clearly lower state that is counted.", "Only the nearest neighbours are listed, so longer bonds may be left out.", "Every value leaves out spin–orbit coupling, which in r²SCAN narrows the host's gap by 0.05 eV (2%).", "The host was relaxed with its symmetry kept. On a coarser k-mesh that both codes took, VASP's gap with the supercell's PAW files differs from our DFT code's in HSE06 by −0.020 eV (−0.7%), and in DD-RSH-CAM by −0.018 eV (−0.5%).", "DD-RSH-CAM's share of exact exchange comes from the electronic permittivity in r²SCAN, and wasn't made self-consistent. Fitted to the screening in the random-phase approximation on r²SCAN's bands, its inverse range is 1.28 Å⁻¹.", "The search can still miss a lower structure. In 91 settled defects of a random sample, twelve further random starting structures at each charge that they held lowered the least energy at some Fermi level by over 0.1 eV in 11, in r²SCAN's first supercell. The median of those falls was 0.4 eV (17% of the gap), and the largest 1.9 eV. Counting unstable charges too, 27 of 424 states fell by over 0.1 eV. This record's values include no such further random structures.", "To scale any error here, 0.1 eV is 3.3% of this crystal's gap in HSE06. The tests and other runs of ours that the methods' notes cite mostly used earlier builds of the programs."], "on r²SCAN": ["Aligned by the mean electrostatic potential, HSE06's valence-band top lies 0.42 eV below r²SCAN's, and its conduction-band bottom 0.22 eV above r²SCAN's, whose gap is 2.40 eV with the supercell's settings. Unless it is said below, a deep level stays put while those edges move, so its depth changes by that edge's shift.", "With r²SCAN, VASP also relaxed the states that are stable or nearly so in a larger supercell, of 96 atoms whose images lie 13.4 Å apart, and corrected them likewise. That changed their energies by −0.08 eV at +3, −0.06 eV at +2, −0.08 eV at +1, −0.06 eV at 0, −0.01 eV at −1, +0.11 eV at −2 and +0.53 eV at −3. The results include those changes, while the structures and the relaxation that follows a capture are the first cell's. Any other charge takes the change of the nearest one that was repeated. Counting from the valence-band top, the first cell alone gave (+2/+1) at 0.39 eV; (+1/0) at 2.05 eV; (0/−1) at 2.66 eV.", "At a charge of +2, with one unpaired electron and 88% of the atoms' spin on three S, one Sb and one Se, it has 3 S at 2.53 Å and 1 Se at 2.57 Å, where Zn had 3 S at 2.34 Å and 1 Se at 2.42 Å. At a charge of +1, it has 3 S at 2.63 Å and 1 Se at 2.67 Å, where Zn had 3 S at 2.34 Å and 1 Se at 2.42 Å, and lies 0.3 Å off the site. At a charge of 0, with one unpaired electron and 73% of the atoms' spin on one Sb and one Se, it has 3 S at 2.62 to 2.64 Å and 1 Se at 3.04 Å, where Zn had 3 S at 2.34 Å and 1 Se at 2.42 Å, and lies 0.7 Å off the site. At a charge of −1, it has 3 S at 2.66 Å, 1 Zn at 2.75 Å and 1 Se at 3.29 Å, where Zn had 3 S at 2.34 Å and 1 Se at 2.42 Å, and lies 0.8 Å off the site.", "At a charge of −3 it or the atoms near it can rearrange, but the best such structure that was found misses being stable by 0.75 eV where it comes nearest: it has 3 Zn at 2.57 to 2.69 Å and 1 S at 2.63 Å, where Zn had 3 S at 2.34 Å and 1 Se at 2.42 Å (of which 1 Se is now 3.30 Å away and 2 S are now 3.14 to 3.30 Å away), and lies 1.5 Å off the site, and one S atom has moved 1.8 Å away from the defect's site.", "These energies put the crystal 8 meV per atom above its competing phases of other formulas, which is within the functional's error, so it is taken as level with them, which narrows the chemical potentials' range or fixes them.", "At a charge of 0 the defect can capture a hole from the valence-band top, which frees 2.08 eV. The atoms then move, by 4.9 amu^½ Å in mass-weighted distance, and give 0.53 eV to phonons, so the emission peaks at 1.55 eV. Of that relaxation, 0.09 eV is the correction for the cell's size, mostly for the ions' polarisation beyond it. The motion and its forces are only those within the cell. By the forces that set off that motion, the phonons' mean energy is 20 meV, and so the Huang–Rhys factor is 26. That makes the band 0.24 eV wide at half its height in the cold, and 0.40 eV at 300 K. The two states' parabolas cross 1.1 eV up, which is the classical barrier to capture without light. Any error in HSE06's gap passes into these energies. Stiff modes rule the phonons' mean energy, so the Huang–Rhys factor is a lower bound. In our tests of an earlier version of this method in GaN, emission peaks were 0.15 to 0.9 eV too low, or 4 to 26% of its gap.", "With the Fermi level less than 0.01 eV above the valence-band top its energy is below zero, so it would form until it had pushed the Fermi level back.", "At a charge of +3, where it isn't stable, the last carriers may be the band's own, which only so small a cell holds near the defect. The size correction reaches 2.6 eV in the first supercell, so the energy at a charge of +3 is less sure. The level (+2/+1) lies inside r²SCAN's own valence band, and would leave the gap if it moved with that edge to HSE06's. HSE06 often makes so wide a gap too narrow, by a few tenths of an eV or, in the widest, by over 2 eV, so levels may lie further from one edge or both than is given, and one just inside the true gap may be missed. The edges' error also passes into the formation energies of charged states, and of those with a shallow or localised carrier.", "The chemical potentials rest on energies at 0 K in r²SCAN, by our DFT code, of the elements, the host and any competing phases, each relaxed within its symmetry and searched for lower magnetic states in small cells. Those phases were picked from lists of known and predicted crystals by earlier calculations and learned potentials' estimates, so one may have been missed. Unmeasured cells that seem to be only the host with a little of the guest weren't counted."], "on HSE06": ["Our DFT code then relaxed the perfect cell and eight of the defect's structures in HSE06, on the same lattice. The perfect cell's atoms hardly moved. The valence-band top and the gap of 3.03 eV are HSE06's by our DFT code for the crystal's own cell, whose atoms were relaxed likewise, but on a k-mesh and with its symmetry kept. That hardly changed the gap.", "At each structure's end our DFT code searched for a lower electronic state, with the net spin free. The atoms were held in that search, so it can miss a state that is lower only once they have moved. For the states that count it found none more than 0.03 eV lower.", "At a charge of +1 the defect was also relaxed from the structure and spin that it has in DD-RSH-CAM, which gave no clearly lower state that it holds tightly.", "With r²SCAN, VASP also relaxed the states that are stable or nearly so in a larger supercell, of 96 atoms whose images lie 13.4 Å apart, and corrected them likewise. That changed their energies by −0.08 eV at +3, −0.06 eV at +2, −0.08 eV at +1, −0.06 eV at 0, −0.01 eV at −1, +0.11 eV at −2 and +0.53 eV at −3. HSE06 wasn't run in that cell, and its energies at those charges are given the same changes. Any other charge takes the change of the nearest one that was repeated.", "Counting from the valence-band top, the study from r²SCAN's energies, in the same gap, has (+2/+1) at 0.37 eV; (+1/0) at 2.08 eV; (0/−1) at 2.71 eV.", "At a charge of +3, it has 3 S at 2.38 Å and 1 Se at 2.50 Å, where Zn had 3 S at 2.34 Å and 1 Se at 2.42 Å. At a charge of +2, with one unpaired electron and 84% of the atoms' spin on three S, one Sb and one Se, it has 3 S at 2.50 Å and 1 Se at 2.58 Å, where Zn had 3 S at 2.34 Å and 1 Se at 2.42 Å. At a charge of +1, it has 3 S at 2.61 to 2.64 Å and 1 Se at 2.63 Å, where Zn had 3 S at 2.34 Å and 1 Se at 2.42 Å, and lies 0.3 Å off the site. At a charge of 0, with one unpaired electron and 48% of the atoms' spin on one Sb, it has 3 S at 2.58 to 2.61 Å and 1 Se at 3.03 Å, where Zn had 3 S at 2.34 Å and 1 Se at 2.42 Å, and lies 0.7 Å off the site. At a charge of −1, it has 3 S at 2.64 to 2.66 Å, 1 Zn at 2.76 Å and 1 Se at 3.26 Å, where Zn had 3 S at 2.34 Å and 1 Se at 2.42 Å, and lies 0.8 Å off the site.", "The defect's own relaxation in HSE06 gained 0.01 eV at +3, 0.01 eV at +2, 0.02 eV at +1, 0.01 eV at 0, 0.01 eV at −1, 0.02 eV at −2 and 0.04 eV at −3.", "Of that relaxation, 0.10 eV is the correction for the cell's size, mostly for the ions' polarisation beyond it. The motion and its forces are only those within the cell. By the forces that set off that motion, the phonons' mean energy is 20 meV, and so the Huang–Rhys factor is 28. That makes the band 0.25 eV wide at half its height in the cold, and 0.41 eV at 300 K. The two states' parabolas cross 1.1 eV up, which is the classical barrier to capture without light. Any error in HSE06's gap passes into these energies. Stiff modes rule the phonons' mean energy, so the Huang–Rhys factor is a lower bound. This hybrid's light, as it's calculated here, wasn't checked against measurement.", "That near the valence-band top, and at so high a charge, (+3/+2) may not lie in the gap at all, given the error of the correction for the cell's size.", "The charge +2 is stable by only 0.12 eV, which is within this method's error, so it may not be stable at all. HSE06 often makes so wide a gap too narrow, by a few tenths of an eV or, in the widest, by over 2 eV, so levels may lie further from one edge or both than is given, and one just inside the true gap may be missed."], "on DD-RSH-CAM": ["Our DFT code then relaxed the perfect cell and eight of the defect's structures in DD-RSH-CAM, on the same lattice. The perfect cell's atoms hardly moved. The valence-band top and the gap of 3.71 eV are DD-RSH-CAM's by our DFT code for the crystal's own cell, whose atoms were relaxed likewise, but on a k-mesh and with its symmetry kept. That widened the gap by 0.01 eV. DD-RSH-CAM's share of exact exchange falls from 100% at short range to 18% at long range, which is the inverse of the crystal's electronic permittivity, and is half way between at 0.4 Å.", "At each structure's end our DFT code searched for a lower electronic state, with the net spin free. The atoms were held in that search, so it can miss a state that is lower only once they have moved. For the states that count it found none more than 0.03 eV lower.", "At a charge of +1 the defect was also relaxed from the structure and spin that it has in HSE06, which gave no clearly lower state that it holds tightly.", "With r²SCAN, VASP also relaxed the states that are stable or nearly so in a larger supercell, of 96 atoms whose images lie 13.4 Å apart, and corrected them likewise. That changed their energies by −0.08 eV at +3, −0.06 eV at +2, −0.08 eV at +1, −0.06 eV at 0, −0.01 eV at −1, +0.11 eV at −2 and +0.53 eV at −3. DD-RSH-CAM wasn't run in that cell, and its energies at those charges are given the same changes. Any other charge takes the change of the nearest one that was repeated.", "As the Fermi level rises through the gap, the defect's charge goes from +3 to +2, then +1, then 0, then −1. (+3/+2) lies 0.56 eV above the valence-band top and 3.15 eV below the conduction-band bottom. (+2/+1) lies 0.77 eV above the valence-band top and 2.94 eV below the conduction-band bottom. (+1/0) lies 2.54 eV above the valence-band top and 1.17 eV below the conduction-band bottom. (0/−1) lies 3.13 eV above the valence-band top and 0.58 eV below the conduction-band bottom.", "Counting from the valence-band top, the study from r²SCAN's energies, in HSE06's gap of 3.0 eV, has (+2/+1) at 0.37 eV; (+1/0) at 2.08 eV; (0/−1) at 2.71 eV. That puts (+2/+1) 2.66 eV, (+1/0) 0.96 eV and (0/−1) 0.32 eV below HSE06's conduction-band bottom.", "At a charge of +3, it has 3 S at 2.37 Å and 1 Se at 2.48 Å, where Zn had 3 S at 2.34 Å and 1 Se at 2.42 Å. At a charge of +2, with one unpaired electron and 85% of the atoms' spin on three S, one Sb and one Se, it has 3 S at 2.51 Å and 1 Se at 2.56 Å, where Zn had 3 S at 2.34 Å and 1 Se at 2.42 Å. At a charge of +1, it has 3 S at 2.57 to 2.60 Å and 1 Se at 2.63 Å, where Zn had 3 S at 2.34 Å and 1 Se at 2.42 Å, and lies 0.5 Å off the site. At a charge of 0, with one unpaired electron and 47% of the atoms' spin on one Sb, it has 3 S at 2.59 to 2.62 Å and 1 Se at 3.03 Å, where Zn had 3 S at 2.34 Å and 1 Se at 2.42 Å, and lies 0.7 Å off the site. At a charge of −1, it has 3 S at 2.66 Å, 1 Zn at 2.81 Å and 1 Se at 3.22 Å, where Zn had 3 S at 2.34 Å and 1 Se at 2.42 Å, and lies 0.7 Å off the site.", "At a charge of −3 it can rearrange, but the best such structure that was found misses being stable by 0.41 eV where it comes nearest: it has 3 Zn at 2.59 to 2.74 Å and 2 S at 2.63 to 3.08 Å, where Zn had 3 S at 2.34 Å and 1 Se at 2.42 Å (of which 1 Se is now 3.22 Å away and 1 S is now 3.29 Å away), and lies 1.5 Å off the site, and one S atom has moved 1.8 Å away from the defect's site.", "The defect's own relaxation in DD-RSH-CAM gained 0.01 eV at +3, 0.02 eV at +2, 0.07 eV at +1, 0.02 eV at 0, 0.03 eV at −1, 0.05 eV at −2 and 0.09 eV at −3.", "At a charge of 0 the defect can capture a hole from the valence-band top, which frees 2.54 eV. The atoms then move, by 3.8 amu^½ Å in mass-weighted distance, and give 0.61 eV to phonons, so the emission peaks at 1.93 eV. Of that relaxation, 0.11 eV is the correction for the cell's size, mostly for the ions' polarisation beyond it. The motion and its forces are only those within the cell. By the forces that set off that motion, the phonons' mean energy is 22 meV, and so the Huang–Rhys factor is 28. That makes the band 0.27 eV wide at half its height in the cold, and 0.43 eV at 300 K. The two states' parabolas cross 1.5 eV up, which is the classical barrier to capture without light. Any error in DD-RSH-CAM's gap passes into these energies. Stiff modes rule the phonons' mean energy, so the Huang–Rhys factor is a lower bound. This hybrid's light, as it's calculated here, wasn't checked against measurement.", "The charge +2 is stable by only 0.10 eV, which is within this method's error, so it may not be stable at all."]}, "run_times": ["HSE06 single point, with a search for lower states, in our DFT code, 2 runs (48 atoms): 111 to 146 s each on 8 vCPUs (AMD EPYC, Intel Xeon).", "HSE06 relaxation, with a search for lower states, in our DFT code, 9 runs (48 atoms): 55 to 435 s each on 8 vCPUs (AMD EPYC, Intel Xeon).", "HSE06 band edges of the host in our DFT code (8 atoms): 5 s on 16 vCPUs (AMD EPYC).", "HSE06 relaxation of the host's own cell in our DFT code (8 atoms): 12 s on 8 vCPUs (AMD EPYC).", "HSE06 band edges of the host in our DFT code (8 atoms): 9 s on 8 vCPUs (AMD EPYC).", "DD-RSH-CAM single point, with a search for lower states, in our DFT code, 2 runs (48 atoms): 56 to 128 s each on 8 vCPUs (AMD EPYC).", "DD-RSH-CAM relaxation, with a search for lower states, in our DFT code, 9 runs (48 atoms): 63 to 909 s each on 8 vCPUs (AMD EPYC, Intel Xeon).", "DD-RSH-CAM band edges of the host in our DFT code (8 atoms): 8 s on 16 vCPUs (AMD EPYC).", "DD-RSH-CAM relaxation of the host's own cell in our DFT code (8 atoms): 11 s on 8 vCPUs (AMD EPYC).", "DD-RSH-CAM band edges of the host in our DFT code (8 atoms): 12 s on 8 vCPUs (AMD EPYC).", "HSE06 single point of a reference in our DFT code, 2 runs (2 atoms): 15 to 18 s each on 8 vCPUs (AMD EPYC).", "r²SCAN single point, with a search for lower states, in our DFT code, 5 runs (48 atoms): 28 to 106 s each on 8 vCPUs (AMD EPYC, Intel Xeon).", "r²SCAN single point of a reference in our DFT code, 2 runs (2 atoms): 4 to 7 s each on 8 vCPUs (AMD EPYC).", "G₀W₀ of the host in our DFT code (8 atoms): 8 s on 16 vCPUs (AMD EPYC).", "G₀W₀ of a doped supercell in our DFT code, 2 runs (48 atoms): 53 to 119 s each on 16 vCPUs (AMD EPYC)."]}